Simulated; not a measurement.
{"subject": "Diffusion of F along the coincidence interface of Mo(110) with β-Si3N4(0001)", "series": ["Solutes and the host's own atoms diffusing along the coincidence interface of Mo(110) with β-Si3N4(0001), in which the moving element changes", "Diffusion of F along interfaces of Mo (bcc), in which the liner or cap changes"], "method": "Plane-wave PAW r²SCAN, at a cutoff of 570 eV, with no spin–orbit coupling, zero-point energy, tunnelling or entropy. The periodic cell has 202 sites and one defect, 7.7 Å from its images. Its size is fixed, as are the atoms at its second interface, 13.0 Å away through the Mo and 12.1 Å on the other side. The perfect crystal's cell has 128 sites, and meshes that are about as dense. A learned potential proposed the defect's forms and the hops between them, some of several atoms at once, from 4.5 Å into the Mo, where heights are negative, to 1.0 Å beyond the interface. The guest wasn't tried on the sites of the Si3N4 or inside that, where it may lie lower. An optimiser of ours then relaxed on r²SCAN's forces the forms that might be lowest, and the forms and saddles of the lowest routes, aiming at 0.03 eV/Å, on 3 k-points and with a Gaussian smearing of 0.25 eV. Those runs had no spin. Hops in which atoms pass from site to site in a ring round the cell were left out. Each relaxed hop was traced from end to end, in steps that move no atom by more than about 1 Å, so a short one may have no points but its ends and its top. No frequencies were calculated. Each energy is a single point on 24 k-points, with a search for lower electronic states, extrapolated from a smearing of 0.15 eV. There the program solves a few k-points and interpolates to the rest, and the search's trials take a coarser mesh. The other methods are such single points on r²SCAN's deciding structures, on 24 k-points, scaled to their own volume of Mo: PBEsol (510 eV, lengths × 0.9932) and RPBE (510 eV, lengths × 1.008). Lengths, charges and moments are r²SCAN's. A route is a chain of hops that carries F on without end, at least partly along the named direction, and its migration barrier is its highest point over that defect's lowest form. A guest and its vacancy or extra atom travel together, within about half the cell's width, so routes on which they part are left out. Each activation energy counts from the lowest state in its own cell, so where the interface binds the mover it can have a higher one than the crystal and still carry more. An activation energy adds the cost of forming that defect from the lowest state of F in the same cell, with the host's atoms taken from or given to the perfect crystal.", "known_errors": "In random cases without a gap, a second search, twice as hard and on another potential, changed the easiest direction's value by 0.03 eV on average (2% of the mean value), and by over 0.1 eV in 4 of 32, and the other direction's by 0.02 eV on average (1% of the mean value), and by over 0.1 eV in 3 of 32. In tests, mostly of metals' grain boundaries, a new search in a cell of about twice the area changed the easiest direction's value by 0.15 eV on average (8% of the mean value), and by over 0.1 eV in 7 of 12, and the other direction's by 0.13 eV on average (6% of the mean value), and by over 0.1 eV in 3 of 11. One ordered boundary or interface at 0 K isn't a real one, which is more disordered and has many routes.", "lab_check": "This sort missed its lab check, of activation energies along wires' interfaces. Differences between liners or caps were off by 0.39 eV, or 128% of their measured size. Real liners and caps are often amorphous, and ours are crystals.", "clean_interface": {"method": "r²SCAN", "surface_cells_of_wire_and_partner": [15, 2], "angle_between_their_shortest_lattice_vectors_deg": 19.5, "wire_strain_percent": 0, "partner_principal_strains_percent": [3.6, 1.5], "wire_thickness_A": 13.0, "partner_thickness_A": 12.1, "wire_atoms_in_a_full_layer": 15, "wire_atoms_added_at_the_interface": 0, "wires_outer_layers": [{"atoms": 15, "spacing_from_the_partners_first_layer_A": 1.93}], "pairs_across_the_interface": {"Mo-N": {"shortest_A": 2.11, "within_2.7_A": {"pairs_per_nm2": 15.2, "mean_A": 2.3}}, "Mo-Si": {"shortest_A": 2.39, "within_3.18_A": {"pairs_per_nm2": 18.0, "mean_A": 2.68}}}, "work_of_parting_one_layer_within_the_wire_J_m2": 5.85, "found_by": "learned potentials' searches over translations and the number of the wire's atoms, with the lowest forms relaxed in r²SCAN. The orientation and termination were chosen, and the interface was kept sharp."}, "doubts": ["Some of these results are doubtful; see the notes after them."], "in_the_perfect_crystal": [{"defect": "F on a site", "searched": {"PET-MAD": {"starts": 5, "forms": 1}, "r²SCAN": {"forms": 1}}, "forms": [{"form": "A", "F": {"neighbours_A": {"Mo": [2.16, 2.32, 2.32, 2.33, 2.33]}, "next_atom_beyond_those_A": 3.35, "Voronoi_volume_A3": 14.7, "from_the_nearest_Mo_site_A": 1.08, "Bader_charge_e": -0.79}, "over_the_lowest_form_eV": {"r²SCAN": 0.0}}], "lowest_form_over_the_lowest_state_of_F_here_eV": {"r²SCAN": 0.0, "PBEsol": 0.0, "RPBE": 0.0}}, {"defect": "F in place of Mo, with one Mo vacancy", "not_calculated": "The learned potential put this defect's forms, and any routes that it found, over 1 eV above another's."}, {"defect": "F as an interstitial", "searched": {"PET-MAD": {"starts": 18, "forms": 1, "paths": 12}, "r²SCAN": {"forms": 1, "paths": 4}}, "forms": [{"form": "A", "F": {"neighbours_A": {"Mo": [2.03, 2.03, 2.03, 2.04]}, "next_atom_beyond_those_A": 2.9, "Voronoi_volume_A3": 11.0, "Bader_charge_e": -0.82}, "over_the_lowest_form_eV": {"r²SCAN": 0.0}}], "lowest_form_over_the_lowest_state_of_F_here_eV": {"r²SCAN": 0.35, "PBEsol": 0.41, "RPBE": 0.51}, "main_hops": [{"hop": 1, "between_forms": ["A", "A"], "atoms_that_move_A": [["F", 1.58]], "F_at_the_top": {"neighbours_A": {"Mo": [1.99, 1.99, 2.07, 2.35, 2.36]}, "next_atom_beyond_those_A": 2.78, "Voronoi_volume_A3": 11.0, "Bader_charge_e": -0.83}, "top_over_its_two_ends_eV": {"r²SCAN": [0.22, 0.22]}, "top_over_the_lowest_form_eV": {"r²SCAN": 0.22}}], "lowest_route_in_any_direction": {"hops_in_a_repeat": 2, "repeat_A": 3.15, "highest_hop": 1, "migration_barrier_eV": {"r²SCAN": 0.22, "PBEsol": 0.24, "RPBE": 0.21}}}], "at_the_interface": [{"defect": "F on a site", "searched": {"PET-MAD": {"starts": 46, "forms": 32}, "r²SCAN": {"forms": 1}}, "forms": [{"form": "A", "F": {"height_A": -0.07, "neighbours_A": {"Si": [1.62]}, "next_atom_beyond_those_A": 2.55, "Voronoi_volume_A3": 15.9, "from_the_nearest_Mo_site_A": 1.11, "Bader_charge_e": -0.94}, "over_the_lowest_form_eV": {"r²SCAN": 0.0}}]}, {"defect": "F in place of Mo, with one Mo vacancy", "not_calculated": "The learned potential put this defect's forms, and any routes that it found, over 1 eV above another's."}, {"defect": "F as an interstitial", "searched": {"PET-MAD": {"starts": 224, "paths": 240}, "r²SCAN": {"paths": 12, "further_tops_looked_at": 19}}, "main_hops": [{"hop": 1, "between_forms": ["H", "D"], "atoms_that_move_A": [["F", 1.4]], "F_at_the_top": {"height_A": 0.55, "neighbours_A": {"Si": [1.68], "Mo": [2.02]}, "next_atom_beyond_those_A": 2.23, "Voronoi_volume_A3": 11.2, "Bader_charge_e": -0.9}, "top": "Its higher end, as no barrier was found between the two."}, {"hop": 2, "between_forms": ["G", "A"], "atoms_that_move_A": [["F", 4.04], ["N", 0.81]], "F_at_the_top": {"height_A": 1.78, "neighbours_A": {"Si": [1.68]}, "next_atom_beyond_those_A": 2.2, "Voronoi_volume_A3": 11.6, "Bader_charge_e": -0.91}}, {"hop": 3, "between_forms": ["H", "C"], "atoms_that_move_A": [["F", 3.17]], "F_at_the_top": {"height_A": 0.42, "neighbours_A": {"Si": [1.65]}, "next_atom_beyond_those_A": 2.02, "Voronoi_volume_A3": 13.6, "Bader_charge_e": -0.91}}, {"hop": 4, "between_forms": ["E", "A"], "atoms_that_move_A": [["F", 4.82]], "F_at_the_top": {"height_A": 0.47, "neighbours_A": {"Mo": [2.15, 2.16, 2.67], "Si": [2.16], "N": [2.38, 2.47]}, "next_atom_beyond_those_A": 2.87, "Voronoi_volume_A3": 15.2, "Bader_charge_e": -0.78}}, {"hop": 5, "between_forms": ["F", "J"], "atoms_that_move_A": [["F", 1.98]], "F_at_the_top": {"height_A": 0.42, "neighbours_A": {"Si": [1.82, 2.3], "Mo": [2.05, 2.19], "N": [2.24, 2.36]}, "next_atom_beyond_those_A": 2.72, "Voronoi_volume_A3": 11.2, "Bader_charge_e": -0.89}}, {"hop": 6, "between_forms": ["G", "I"], "atoms_that_move_A": [["F", 1.39]], "F_at_the_top": {"height_A": 0.58, "neighbours_A": {"Si": [1.66]}, "next_atom_beyond_those_A": 2.03, "Voronoi_volume_A3": 12.2, "Bader_charge_e": -0.91}, "top_over_its_two_ends_eV": {"r²SCAN": [0.53, 0.42]}, "top_over_the_lowest_form_eV": {"r²SCAN": 2.42}}, {"hop": 7, "between_forms": ["J", "C"], "atoms_that_move_A": [["F", 2.23]], "F_at_the_top": {"height_A": 0.3, "neighbours_A": {"Si": [1.76], "Mo": [2.06, 2.25], "N": [2.32]}, "next_atom_beyond_those_A": 2.44, "Voronoi_volume_A3": 13.0, "Bader_charge_e": -0.91}}], "lowest_route_along_[-111]": {"hops_in_a_repeat": 8, "repeat_A": {"[-111]": 13.64, "[1-12]": 0.0}, "highest_hop": 6, "migration_barrier_eV": {"r²SCAN": 2.42, "PBEsol": 2.64, "RPBE": 2.31}}, "lowest_route_along_[1-12]": {"hops_in_a_repeat": 5, "repeat_A": {"[-111]": 0.0, "[1-12]": 7.72}, "highest_hop": 7}}], "no_result": "These searches give no activation energy along the interface, since its energies there include the clean cell's own gain.", "notes_on_the_results": {"doubts": ["For F as an interstitial, at the interface: the host can rebuild around it into a structure that is 0.11 eV lower in r²SCAN, at the relaxations' settings. That was set aside, so its forms here are only metastable, and a route through rebuilt ones might have a lower top.", "For F as an interstitial, at the interface: its lowest form also has Si of the clean cell over 0.7 Å from any site, as when the guest pushes an atom aside or takes its place, or the other material flexes."]}, "run_times": ["search for forms and paths on the learned potential PET-MAD, 19 runs (127 to 203 atoms): 2 to 1,521 s each on 8 vCPUs (AMD EPYC, Intel Xeon).", "search for forms and paths on the learned potential PET-MAD, 2 runs (201 to 203 atoms): 5,155 to 10,029 s each on 16 vCPUs (Intel Xeon).", "r²SCAN relaxations of forms, paths and saddles in the DFT code, 50 runs (128 to 203 atoms): 147 to 3,053 s each on 16 vCPUs (AMD EPYC, Intel Xeon).", "r²SCAN single point, with a search for lower electronic states, in the DFT code, 4 runs (202 to 203 atoms): 53 to 55 s each on one H100.", "PBEsol stresses of the perfect crystal, for its lattice, in the DFT code (1 atoms): 5 s on 16 vCPUs (AMD EPYC).", "PBEsol single point, with a search for lower electronic states, in the DFT code, 4 runs (202 to 203 atoms): 26 to 32 s each on one H100.", "RPBE stresses of the perfect crystal, for its lattice, in the DFT code (1 atoms): 4 s on 16 vCPUs (AMD EPYC).", "RPBE single point, with a search for lower electronic states, in the DFT code, 4 runs (202 to 203 atoms): 28 to 36 s each on one H100.", "r²SCAN single point, with a search for lower electronic states, in the DFT code, 15 runs (128 to 203 atoms): 310 to 1,805 s each on 16 vCPUs (AMD EPYC, AMD EPYC 9755, Intel Xeon, Intel Xeon 6975P-C).", "PBEsol single point, with a search for lower electronic states, in the DFT code, 4 runs (128 to 202 atoms): 23 to 32 s each on one H200.", "RPBE single point, with a search for lower electronic states, in the DFT code, 4 runs (128 to 202 atoms): 16 to 25 s each on one H200.", "r²SCAN single point, with a search for lower electronic states, in the DFT code, 3 runs (128 to 129 atoms): 37 to 40 s each on one H200.", "r²SCAN relaxations of forms, paths and saddles in the DFT code, in which at least one calculation stopped for want of memory, 5 runs: 123 to 433 s each on 8 vCPUs (AMD EPYC).", "r²SCAN relaxations of forms, paths and saddles in the DFT code (129 atoms): 398 s on 32 vCPUs (AMD EPYC).", "PBEsol single point, with a search for lower electronic states, in the DFT code (128 atoms): 219 s on 16 vCPUs (AMD EPYC).", "RPBE single point, with a search for lower electronic states, in the DFT code (128 atoms): 174 s on 16 vCPUs (AMD EPYC)."]}